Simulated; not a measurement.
{"formula": "SrPd3Rh4O12", "space_group": "Im-3", "property": "plasma frequency and Fermi velocity", "method": {"name": "r²SCAN", "program": "The DFT code and BoltzTraP2 26.3.1", "known_error": "In our tests on 28 metals, its plasma frequencies missed the measured ones by 13% in the median and were mostly too high, most of all in the magnets Fe and FeSn, at 1.7 and 2.6 times the measured."}, "notes": ["BoltzTraP2 interpolated the bands from 923 irreducible k-points. The sums over the Fermi surface are at 300 K, without spin–orbit coupling. The plasma frequency is Drude's, unscreened. All electrons are taken to have one mean free path λ, which isn't calculated. Correlations that make electrons heavier are left out.", "These are the figures of the magnetic order that is given, and can change much with that order.", "The remaining notes are on the crystal's structure and ground state.", "Without a U, r²SCAN can turn an insulating oxide or halide with moments into a metal.", "r²SCAN can give a metal moments that are too large, or that the real one lacks, and can choose the wrong order."], "values": {"plasma_frequency_eV": 1.55, "rms_fermi_velocity_1e5_m_per_s": 1.33, "resistivity_times_mean_free_path_1e-16_ohm_m2": 30.2, "spin_polarisation_of_current_percent": -61}, "structure": {"cell": {"a": 7.553}, "sites": [["Sr", "2a", 0, 0, 0], ["Pd", "6b", 0, 0.5, 0.5], ["Rh", "8c", 0.25, 0.25, 0.25], ["O", "24g", 0, 0.1776, 0.3059]], "relaxed_in": "r²SCAN", "starting_structure": "a calculated one from the Alexandria database"}, "ground_state": {"method": "r²SCAN", "program": "dft", "energy_above_hull_meV_per_atom": 50, "magnetic_order": "ferromagnetic"}, "notes_on_the_results": {"notes": ["The mean plasma frequency is 0.69 eV for the majority spin and 1.39 eV for the minority spin, which add in squares. In these sums the two spins have 0.06 and 0.51 states per eV and atom, with root-mean-square velocities of 1.87 and 1.26 × 10⁵ m/s. With one relaxation time, the current's spin polarisation is 61%, in favour of the minority spin."]}, "run_times": {"this_property": ["r²SCAN single point with band energies, 10 runs (20 atoms, 8×8×8 k-mesh, spin-polarised): from 21 s (bands at 24 k-points) to 84 s (bands at 148 k-points) on 16 vCPUs, summing to 7.7 min.", "BoltzTraP2, band interpolation and Boltzmann transport, 5 runs (20 atoms, 17 bands): from 5 s (24 irreducible k-points) to 16 s (923 irreducible k-points) on 4 vCPUs (AMD EPYC), summing to 44 s.", "Together these used 2.1 vCPU-hours."]}}